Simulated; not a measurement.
{"formula": "K2YHfS4", "space_group": "P2/m", "property": "optical response and colour of a metal", "method": {"name": "r²SCAN", "program": "dft", "known_error": "In our tests on 21 metals, its reflectance near 633 nm missed the measured one by 4 percentage points in the median, but by 19 to 28 in copper, TiN and AuAl₂, and in an earlier test by 38 in VN."}, "notes": ["The spectrum is that of independent particles, without local fields or spin–orbit coupling. The free electrons' damping isn't calculated, but taken as 0.1 eV. The transitions between bands are smeared by 0.1 eV, and their lifetimes, which would smooth peaks and dips, are left out.", "A reflectance is a flat surface's at normal incidence, and the colour is that of its mirror reflection in daylight. They and ε are means over polarisations. The film is free-standing and has that mean ε, and the sunlight is AM1.5G. The sphere is far smaller than the wavelength, and a value for a range is a mean over photon energy.", "The lowest plasmon is taken as the first energy at which ε₁ rises through zero with an ε₂ under 2, or under 5 if that zero is sharp. The strongest peak of energy loss can lie far higher."], "values": {"unscreened_plasma_energy_of_free_electrons_eV": 2.69, "least_unscreened_plasma_energy_over_polarisations_eV": 1.31, "polarisation_of_plasmon_and_onset": "in the direction in which the crystal conducts best", "lowest_plasmon_eV": 1.52, "interband_onset_eV": null, "width_of_clear_window_above_plasmon_eV": 1.83, "reflectance_percent": {"450 nm": 17, "550 nm": 14, "633 nm": 11, "650 nm": 10}, "permittivity_at_633_nm": {"ε1": 4.0, "ε2": 0.22}, "interband_ε2": {"0.5 eV": 0.84, "0.75 eV": 2.3, "1 eV": 0.78, "1.25 eV": 0.19, "1.5 eV": 0.11, "2 eV": 0.16, "3 eV": 1.1, "5 eV": 3.1}, "colour_CIELAB": {"L*": 44, "a*": -3, "b*": -7, "C*": 8}, "sunlight_absorbed_by_an_opaque_piece_percent": 73, "daylight_through_a_10_nm_film_percent": 90, "width_of_hyperbolic_range_eV": 0.86, "absorption_of_a_small_sphere_in_water_um2_per_um3": {"400 to 700 nm": 2.5, "700 to 1350 nm": 16}, "mean_interband_ε2_from_800_to_2500_nm": 0.81}, "structure": {"cell": {"a": 6.737, "b": 3.858, "c": 7.664, "beta": 106.79}, "sites": [["K", "1a", 0, 0, 0], ["K", "1e", 0.5, 0.5, 0], ["Y", "1f", 0, 0.5, 0.5], ["Hf", "1g", 0.5, 0, 0.5], ["S", "2m", 0.2503, 0, 0.7032], ["S", "2n", 0.2807, 0.5, 0.3018]], "relaxed_in": "r²SCAN", "starting_structure": "a calculated one from the Alexandria database"}, "ground_state": {"method": "r²SCAN", "program": "dft", "energy_above_hull_meV_per_atom": 41, "magnetic_order": "none"}, "notes_on_the_results": {"notes": ["The free electrons' plasma energy is 2.69 eV (3.5 along b, 2.8 along a and 1.3 perpendicular to the ab plane). The plasmon is given for light polarised in the direction in which the crystal conducts best. With the transitions between bands, the lowest plasmon lies at 1.52 eV, where that polarisation's ε₁ rises through zero and ε₂, with the free electrons' part, is 0.40.", "Up to 8 eV, the mean ε₂ of the transitions between bands has local peaks of 2.5 at 0.8 eV, 6.1 at 3.7 eV and 7.6 at 6.4 eV. For light polarised in the direction in which the crystal conducts best, the ε₂ of the transitions between bands is already over 1 at 0.3 eV, the lowest energy that is looked at, so no onset is given. But it falls under 1 higher up. Counting only energies below 5 eV, it stays there longest from 0.62 eV, and that stretch ends at 3.35 eV. It stays under 1 from the plasmon up to 3.35 eV, which is a clear window of 1.83 eV.", "At 633 nm, by axis, ε is 2.6 + 0.32i along b, 3.7 + 0.28i at 3° from a and 5.8 + 0.07i nearly perpendicular to the ab plane. Depending on the polarisation, the reflectance runs from 6 to 17%, a contrast of 12 points by the unrounded values.", "Between 0.5 and 5 eV, a small sphere of it in water absorbs with its most prominent peak at 1.20 eV, where its cross-section for each volume is 65 μm² per μm³ and ε is −3.5 + 0.79i for the polarisation that absorbs most. The sphere's plasmon needs ε₁ near −3.5 and a small ε₂.", "From 0.61 eV to 1.47 eV the crystal is hyperbolic: ε₁ is negative for one polarisation and positive for another, and in both larger in size than ε₂. The loss matters least at 0.96 eV, where ε is −8.7 + 1.5i along b and 3.5 + 0.44i perpendicular to the ab plane. Its lower end is set by the positive ε₁, and just beyond it ε is 0.77 + 0.89i perpendicular to the ab plane. Its upper end is set by the negative ε₁, and just beyond it ε is −0.36 + 0.44i along b."]}, "run_times": {"this_property": ["r²SCAN single point with independent-particle optics (8 atoms, 320 k-points, 105 bands, k·p interpolation between the k-points): 2.0 min on 4 vCPUs (Intel Xeon)."]}}